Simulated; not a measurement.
{"material": "amorphous Si₀.₉Sc₀.₁O₁.₉₅ on GaN", "family": "amorphous insulators on GaN and silicon carbide", "design": {"channel": "GaN", "host": "Si", "guest": "Sc", "share": 0.1, "nitrogen": 0}, "what": "one periodic stack of amorphous Si₀.₉Sc₀.₁O₁.₉₅ and GaN(0001), with two interfaces", "formula": "Ga120Sc4H18N120O89Si37", "method": "Quenched from the melt with the learned potential PET-MAD, and partly relaxed in r²SCAN with the channel's inner planes held. The barriers use this stack's line-up, HSE06 edges for the channel, and dielectric-dependent PBE0 edges for the vibrating glass. The channel is two mirrored halves, whose backs are capped with hydrogen and face each other across a gap.", "check_against_measurements": {"summary": "Barriers for holes were compared with 18 photoemission values from three groups, mostly of simple oxides on GaN. A change of insulator within one group's values was 0.63 eV off, against 1.03 eV for predicting no change, but among the metal oxides alone it was hardly better than predicting no change. Barriers for electrons failed the same check (1.6 eV off, no better than no change), and oxynitrides, the interface's own dipole and the other properties are unchecked.", "properties": {"barrier for holes": {"bar": "missed, with an error in a change of 0.63 eV, where 0.5 was allowed and predicting no change gives 1.03", "least_change_taken_as_resolved": "0.65 eV"}}, "failed": {"barrier for electrons": "an error in a change of 1.63 eV, against a bar of 0.50 and 1.60 for predicting no change"}}, "known_limit": "Against 12 measured cases on GaN and SiC, ten of this method's conduction edges were within about 0.8 eV, as often high as low. MgO's was about 3 eV too low, and that of an oxide of Al and Ti 1.5 eV too high. So a change in the barrier for electrons between insulators was no better than predicting none.", "caveats": ["By our own rule, a cell is partly crystallised if its cations' strongest Bragg peak is over half a perfect crystal's. Glassy ones have 0.15 to 0.4 of it, and some lie between.", "The hybrid's gaps of these glasses can miss those of real films by about 2 eV either way. Silica's is 9.9 eV against a measured 8.9 (Afanas'ev and Stesmans, 2000), and MgO's barriers on GaN are 2.3 eV for holes and 0.1 for electrons, against a measured 1.2 and 2.8 (Supardan and colleagues, 2019)."], "against_photoemission": "This very pair wasn't compared. In the check's SiO₂ on GaN, the barrier for holes is within 0.1 eV of the median of 2 series of measurements (whose values span 1.2 eV). This design may miss by another amount.", "quench_ps": 13.8, "partly_crystallised": false, "strongest_bragg_peak_of_the_cations": 0.258, "barriers_ev": {"electrons": 3.153, "holes": 2.819}, "r2scan_gap_at_one_k_point_ev": 2.129, "largest_force_left_ev_angstrom": 0.108, "structure_from_learned_potential": {"lattice_angstrom": [[9.567, 5.524, 0.0], [-9.567, 5.524, 0.0], [0.0, 0.0, 47.163]], "sites_fractional": [["Ga", 0.0008, 0.5057, 0.5928], ["Ga", 0.1674, 0.8372, 0.597], ["Ga", 0.9941, 0.0034, 0.5958], ["Ga", 0.159, 0.3389, 0.5975], ["Ga", 0.341, 0.6692, 0.5958], ["Ga", 0.3368, 0.1689, 0.5961], ["Ga", 0.4986, 0.4992, 0.5936], ["Ga", 0.6673, 0.8339, 0.5924], ["Ga", 0.4994, 0.0011, 0.5957], ["Ga", 0.6677, 0.3341, 0.5946], ["Ga", 0.8343, 0.6694, 0.595], ["Ga", 0.828, 0.1691, 0.5926], ["N", 0.1731, 0.6713, 0.5825], ["N", 0.3312, 0.9979, 0.5819], ["N", 0.1652, 0.1716, 0.5842], ["N", 0.3302, 0.4976, 0.5818], ["N", 0.5018, 0.8351, 0.5806], ["N", 0.5038, 0.3382, 0.5806], ["N", 0.6673, 0.6666, 0.5809], ["N", 0.8294, 0.0024, 0.5801], ["N", 0.6597, 0.1668, 0.5801], ["N", 0.8339, 0.5034, 0.5807], ["N", 0.001, 0.8389, 0.582], ["N", 0.9966, 0.3367, 0.5804], ["Ga", 0.1686, 0.6683, 0.5404], ["Ga", 0.333, 0.9995, 0.5406], ["Ga", 0.1669, 0.1678, 0.5414], ["Ga", 0.3323, 0.4993, 0.5403], ["Ga", 0.5, 0.8338, 0.5397], ["Ga", 0.5007, 0.3338, 0.5398], ["Ga", 0.667, 0.6662, 0.5395], ["Ga", 0.8331, 0.0002, 0.5392], ["Ga", 0.6649, 0.1664, 0.5395], ["Ga", 0.8329, 0.5001, 0.5396], ["Ga", 0.0007, 0.8345, 0.5405], ["Ga", 0.0002, 0.3338, 0.5395], ["N", 0.0, 0.5, 0.5263], ["N", 0.1667, 0.8333, 0.5263], ["N", 0.0, 0.0, 0.5263], ["N", 0.1667, 0.3333, 0.5263], ["N", 0.3333, 0.6667, 0.5263], ["N", 0.3333, 0.1667, 0.5263], ["N", 0.5, 0.5, 0.5263], ["N", 0.6667, 0.8333, 0.5263], ["N", 0.5, 0.0, 0.5263], ["N", 0.6667, 0.3333, 0.5263], ["N", 0.8333, 0.6667, 0.5263], ["N", 0.8333, 0.1667, 0.5263], ["Ga", 0.0, 0.5, 0.4848], ["Ga", 0.1667, 0.8333, 0.4848], ["Ga", 0.0, 0.0, 0.4848], ["Ga", 0.1667, 0.3333, 0.4848], ["Ga", 0.3333, 0.6667, 0.4848], ["Ga", 0.3333, 0.1667, 0.4848], ["Ga", 0.5, 0.5, 0.4848], ["Ga", 0.6667, 0.8333, 0.4848], ["Ga", 0.5, 0.0, 0.4848], ["Ga", 0.6667, 0.3333, 0.4848], ["Ga", 0.8333, 0.6667, 0.4848], ["Ga", 0.8333, 0.1667, 0.4848], ["N", 0.1667, 0.6667, 0.4712], ["N", 0.3333, 1.0, 0.4712], ["N", 0.1667, 0.1667, 0.4712], ["N", 0.3333, 0.5, 0.4712], ["N", 0.5, 0.8333, 0.4712], ["N", 0.5, 0.3333, 0.4712], ["N", 0.6667, 0.6667, 0.4712], ["N", 0.8333, 1.0, 0.4712], ["N", 0.6667, 0.1667, 0.4712], ["N", 0.8333, 0.5, 0.4712], ["N", 0.0, 0.8333, 0.4712], ["N", 1.0, 0.3333, 0.4712], ["Ga", 0.1667, 0.6667, 0.4297], ["Ga", 0.3333, 1.0, 0.4297], ["Ga", 0.1667, 0.1667, 0.4297], ["Ga", 0.3333, 0.5, 0.4297], ["Ga", 0.5, 0.8333, 0.4297], ["Ga", 0.5, 0.3333, 0.4297], ["Ga", 0.6667, 0.6667, 0.4297], ["Ga", 0.8333, 1.0, 0.4297], ["Ga", 0.6667, 0.1667, 0.4297], ["Ga", 0.8333, 0.5, 0.4297], ["Ga", 0.0, 0.8333, 0.4297], ["Ga", 1.0, 0.3333, 0.4297], ["N", 0.0, 0.5, 0.4161], ["N", 0.1667, 0.8333, 0.4161], ["N", 0.0, 0.0, 0.4161], ["N", 0.1667, 0.3333, 0.4161], ["N", 0.3333, 0.6667, 0.4161], ["N", 0.3333, 0.1667, 0.4161], ["N", 0.5, 0.5, 0.4161], ["N", 0.6667, 0.8333, 0.4161], ["N", 0.5, 0.0, 0.4161], ["N", 0.6667, 0.3333, 0.4161], ["N", 0.8333, 0.6667, 0.4161], ["N", 0.8333, 0.1667, 0.4161], ["Ga", 0.0, 0.5, 0.3746], ["Ga", 0.1667, 0.8333, 0.3746], ["Ga", 0.0, 0.0, 0.3746], ["Ga", 0.1667, 0.3333, 0.3746], ["Ga", 0.3333, 0.6667, 0.3746], ["Ga", 0.3333, 0.1667, 0.3746], ["Ga", 0.5, 0.5, 0.3746], ["Ga", 0.6667, 0.8333, 0.3746], ["Ga", 0.5, 0.0, 0.3746], ["Ga", 0.6667, 0.3333, 0.3746], ["Ga", 0.8333, 0.6667, 0.3746], ["Ga", 0.8333, 0.1667, 0.3746], ["N", 0.1667, 0.6667, 0.3611], ["N", 0.3333, 1.0, 0.3611], ["N", 0.1667, 0.1667, 0.3611], ["N", 0.3333, 0.5, 0.3611], ["N", 0.5, 0.8333, 0.3611], ["N", 0.5, 0.3333, 0.3611], ["N", 0.6667, 0.6667, 0.3611], ["N", 0.8333, 1.0, 0.3611], ["N", 0.6667, 0.1667, 0.3611], ["N", 0.8333, 0.5, 0.3611], ["N", 0.0, 0.8333, 0.3611], ["N", 1.0, 0.3333, 0.3611], ["H", 0.3333, 1.0, 0.3394], ["H", 0.1667, 0.1667, 0.3394], ["H", 0.3333, 0.5, 0.3394], ["H", 0.5, 0.8333, 0.3394], ["H", 0.6667, 0.6667, 0.3394], ["H", 0.6667, 0.1667, 0.3394], ["H", 0.8333, 0.5, 0.3394], ["H", 0.0, 0.8333, 0.3394], ["H", 1.0, 0.3333, 0.3394], ["Ga", 0.9992, 0.4986, 0.9997], ["Ga", 0.1663, 0.8325, 0.0061], ["Ga", 0.0016, 0.0015, 0.001], ["Ga", 0.1671, 0.3335, 0.0052], ["Ga", 0.3348, 0.6688, 0.0034], ["Ga", 0.3403, 0.164, 0.9958], ["Ga", 0.4935, 0.493, 0.997], ["Ga", 0.6617, 0.8277, 0.9972], ["Ga", 0.4993, 0.9939, 0.0028], ["Ga", 0.6728, 0.3347, 0.9982], ["Ga", 0.8348, 0.6686, 0.9987], ["Ga", 0.8271, 0.1619, 0.9977], ["N", 0.1637, 0.6655, 0.0153], ["N", 0.3317, 0.9999, 0.0145], ["N", 0.1748, 0.1691, 0.0123], ["N", 0.3334, 0.4982, 0.0148], ["N", 0.5034, 0.8307, 0.0154], ["N", 0.5025, 0.3308, 0.0115], ["N", 0.6622, 0.6604, 0.0115], ["N", 0.8304, 0.9966, 0.012], ["N", 0.6652, 0.1655, 0.0139], ["N", 0.836, 0.5033, 0.0131], ["N", 0.0001, 0.8338, 0.015], ["N", 0.9964, 0.3278, 0.0133], ["Ga", 0.1658, 0.6656, 0.0562], ["Ga", 0.3341, 0.0017, 0.0557], ["Ga", 0.1688, 0.166, 0.0548], ["Ga", 0.3351, 0.5002, 0.0558], ["Ga", 0.5018, 0.8334, 0.0558], ["Ga", 0.5007, 0.3331, 0.0534], ["Ga", 0.6655, 0.6657, 0.0535], ["Ga", 0.8316, 0.9993, 0.0539], ["Ga", 0.6672, 0.1677, 0.0548], ["Ga", 0.8333, 0.5007, 0.0544], ["Ga", 0.9986, 0.8326, 0.0559], ["Ga", 0.998, 0.3321, 0.0551], ["N", 0.0, 0.5, 0.0686], ["N", 0.1667, 0.8333, 0.0686], ["N", 0.0, 0.0, 0.0686], ["N", 0.1667, 0.3333, 0.0686], ["N", 0.3333, 0.6667, 0.0686], ["N", 0.3333, 0.1667, 0.0686], ["N", 0.5, 0.5, 0.0686], ["N", 0.6667, 0.8333, 0.0686], ["N", 0.5, 0.0, 0.0686], ["N", 0.6667, 0.3333, 0.0686], ["N", 0.8333, 0.6667, 0.0686], ["N", 0.8333, 0.1667, 0.0686], ["Ga", 0.0, 0.5, 0.1101], ["Ga", 0.1667, 0.8333, 0.1101], ["Ga", 0.0, 0.0, 0.1101], ["Ga", 0.1667, 0.3333, 0.1101], ["Ga", 0.3333, 0.6667, 0.1101], ["Ga", 0.3333, 0.1667, 0.1101], ["Ga", 0.5, 0.5, 0.1101], ["Ga", 0.6667, 0.8333, 0.1101], ["Ga", 0.5, 0.0, 0.1101], ["Ga", 0.6667, 0.3333, 0.1101], ["Ga", 0.8333, 0.6667, 0.1101], ["Ga", 0.8333, 0.1667, 0.1101], ["N", 0.1667, 0.6667, 0.1237], ["N", 0.3333, 1.0, 0.1237], ["N", 0.1667, 0.1667, 0.1237], ["N", 0.3333, 0.5, 0.1237], ["N", 0.5, 0.8333, 0.1237], ["N", 0.5, 0.3333, 0.1237], ["N", 0.6667, 0.6667, 0.1237], ["N", 0.8333, 1.0, 0.1237], ["N", 0.6667, 0.1667, 0.1237], ["N", 0.8333, 0.5, 0.1237], ["N", 0.0, 0.8333, 0.1237], ["N", 1.0, 0.3333, 0.1237], ["Ga", 0.1667, 0.6667, 0.1652], ["Ga", 0.3333, 1.0, 0.1652], ["Ga", 0.1667, 0.1667, 0.1652], ["Ga", 0.3333, 0.5, 0.1652], ["Ga", 0.5, 0.8333, 0.1652], ["Ga", 0.5, 0.3333, 0.1652], ["Ga", 0.6667, 0.6667, 0.1652], ["Ga", 0.8333, 1.0, 0.1652], ["Ga", 0.6667, 0.1667, 0.1652], ["Ga", 0.8333, 0.5, 0.1652], ["Ga", 0.0, 0.8333, 0.1652], ["Ga", 1.0, 0.3333, 0.1652], ["N", 0.0, 0.5, 0.1788], ["N", 0.1667, 0.8333, 0.1788], ["N", 0.0, 0.0, 0.1788], ["N", 0.1667, 0.3333, 0.1788], ["N", 0.3333, 0.6667, 0.1788], ["N", 0.3333, 0.1667, 0.1788], ["N", 0.5, 0.5, 0.1788], ["N", 0.6667, 0.8333, 0.1788], ["N", 0.5, 0.0, 0.1788], ["N", 0.6667, 0.3333, 0.1788], ["N", 0.8333, 0.6667, 0.1788], ["N", 0.8333, 0.1667, 0.1788], ["Ga", 0.0, 0.5, 0.2203], ["Ga", 0.1667, 0.8333, 0.2203], ["Ga", 0.0, 0.0, 0.2203], ["Ga", 0.1667, 0.3333, 0.2203], ["Ga", 0.3333, 0.6667, 0.2203], ["Ga", 0.3333, 0.1667, 0.2203], ["Ga", 0.5, 0.5, 0.2203], ["Ga", 0.6667, 0.8333, 0.2203], ["Ga", 0.5, 0.0, 0.2203], ["Ga", 0.6667, 0.3333, 0.2203], ["Ga", 0.8333, 0.6667, 0.2203], ["Ga", 0.8333, 0.1667, 0.2203], ["N", 0.1667, 0.6667, 0.2338], ["N", 0.3333, 1.0, 0.2338], ["N", 0.1667, 0.1667, 0.2338], ["N", 0.3333, 0.5, 0.2338], ["N", 0.5, 0.8333, 0.2338], ["N", 0.5, 0.3333, 0.2338], ["N", 0.6667, 0.6667, 0.2338], ["N", 0.8333, 1.0, 0.2338], ["N", 0.6667, 0.1667, 0.2338], ["N", 0.8333, 0.5, 0.2338], ["N", 0.0, 0.8333, 0.2338], ["N", 1.0, 0.3333, 0.2338], ["H", 0.3333, 1.0, 0.2555], ["H", 0.1667, 0.1667, 0.2555], ["H", 0.3333, 0.5, 0.2555], ["H", 0.5, 0.8333, 0.2555], ["H", 0.6667, 0.6667, 0.2555], ["H", 0.6667, 0.1667, 0.2555], ["H", 0.8333, 0.5, 0.2555], ["H", 0.0, 0.8333, 0.2555], ["H", 1.0, 0.3333, 0.2555], ["O", 0.5245, 0.4846, 0.732], ["O", 0.8159, 0.4759, 0.8159], ["O", 0.5759, 0.4256, 0.8354], ["O", 0.4386, 0.6175, 0.9222], ["Si", 0.4466, 0.0564, 0.9444], ["O", 0.658, 0.4568, 0.6851], ["O", 0.5889, 0.1487, 0.927], ["O", 0.8308, 0.725, 0.8193], ["O", 0.8089, 0.1848, 0.63], ["O", 0.3916, 0.7199, 0.8205], ["O", 0.633, 0.8079, 0.9593], ["Si", 0.4797, 0.429, 0.8091], ["Si", 0.3433, 0.6538, 0.8529], ["O", 0.3635, 0.3611, 0.9052], ["Si", 0.5805, 0.9981, 0.6633], ["O", 0.1487, 0.0338, 0.6956], ["Sc", 0.3389, 0.2988, 0.8662], ["Si", 0.0606, 0.45, 0.6544], ["O", 0.9652, 0.9999, 0.8225], ["Si", 0.3636, 0.4537, 0.9317], ["O", 0.1961, 0.5121, 0.8534], ["Si", 0.7663, 0.2683, 0.6517], ["O", 0.3629, 0.1391, 0.8541], ["O", 0.076, 0.1162, 0.7736], ["Si", 0.9173, 0.6452, 0.8142], ["O", 0.6075, 0.303, 0.733], ["O", 0.7341, 0.3646, 0.8682], ["O", 0.3981, 0.6735, 0.6328], ["O", 0.8422, 0.3021, 0.9123], ["O", 0.3287, 0.3431, 0.8232], ["O", 0.5322, 0.5908, 0.8014], ["O", 0.5718, 0.884, 0.9094], ["O", 0.9379, 0.0071, 0.6322], ["O", 0.6243, 0.842, 0.7278], ["O", 0.8681, 0.7199, 0.9616], ["O", 0.0321, 0.4944, 0.9624], ["O", 0.6778, 0.7915, 0.6341], ["Si", 0.5829, 0.7611, 0.9276], ["Si", 0.8306, 0.7874, 0.8937], ["O", 0.1909, 0.6552, 0.9219], ["O", 0.0327, 0.6929, 0.8394], ["Si", 0.9487, 0.6803, 0.7164], ["O", 0.4491, 0.0858, 0.7671], ["O", 0.1343, 0.5461, 0.7749], ["Sc", 0.1352, 0.1598, 0.8126], ["O", 0.3906, 0.9679, 0.8173], ["O", 0.5209, 0.0295, 0.868], ["O", 0.6224, 0.0738, 0.732], ["O", 0.0108, 0.546, 0.6339], ["Si", 0.1926, 0.7986, 0.9193], ["Si", 0.0007, 0.6726, 0.8732], ["O", 0.431, 0.4361, 0.9609], ["O", 0.8546, 0.664, 0.8811], ["O", 0.5094, 0.966, 0.633], ["O", 0.0351, 0.003, 0.9637], ["Si", 0.1215, 0.6798, 0.7667], ["Si", 0.1344, 0.4009, 0.7751], ["Si", 0.9959, 0.6839, 0.6473], ["Si", 0.9893, 0.8605, 0.9472], ["Si", 0.0872, 0.3514, 0.8448], ["Sc", 0.2375, 0.7283, 0.6963], ["Si", 0.5186, 0.1369, 0.7357], ["O", 0.9911, 0.5315, 0.8841], ["O", 0.3893, 0.0732, 0.7129], ["O", 0.4612, 0.9535, 0.9657], ["Sc", 0.5162, 0.3449, 0.6554], ["O", 0.3731, 0.2783, 0.6842], ["O", 0.9578, 0.8834, 0.9148], ["O", 0.7184, 0.9817, 0.668], ["Si", 0.9873, 0.9576, 0.7052], ["O", 0.467, 0.8766, 0.6857], ["O", 0.5144, 0.5162, 0.6344], ["O", 0.9094, 0.3575, 0.6703], ["O", 0.9346, 0.3078, 0.8575], ["O", 0.1407, 0.8148, 0.6363], ["Si", 0.6441, 0.4512, 0.7183], ["Si", 0.4646, 0.0863, 0.8418], ["Si", 0.6476, 0.9642, 0.7505], ["O", 0.1339, 0.2431, 0.8561], ["O", 0.6807, 0.8445, 0.8219], ["Si", 0.8111, 0.9227, 0.6534], ["O", 0.1259, 0.8037, 0.8895], ["Si", 0.5006, 0.7648, 0.7048], ["O", 0.4722, 0.3537, 0.7795], ["O", 0.3134, 0.6551, 0.9664], ["O", 0.5336, 0.9073, 0.7763], ["O", 0.5337, 0.6778, 0.6809], ["Si", 0.964, 0.1249, 0.7536], ["O", 0.3598, 0.9351, 0.9158], ["O", 0.0109, 0.2917, 0.7545], ["O", 0.9614, 0.0703, 0.7216], ["O", 0.8022, 0.1604, 0.9597], ["O", 0.8053, 0.5603, 0.7291], ["O", 0.0001, 0.6826, 0.6829], ["O", 0.397, 0.1868, 0.6312], ["O", 0.3705, 0.1331, 0.9582], ["Si", 0.8726, 0.37, 0.8815], ["O", 0.131, 0.8399, 0.9464], ["Si", 0.8307, 0.8631, 0.8323], ["O", 0.0902, 0.3366, 0.8088], ["Si", 0.3014, 0.156, 0.706], ["O", 0.0844, 0.677, 0.732], ["O", 0.9637, 0.8276, 0.7251], ["Si", 0.3941, 0.3758, 0.7519], ["O", 0.6902, 0.7269, 0.9111], ["O", 0.6359, 0.1604, 0.6723], ["O", 0.1238, 0.3808, 0.6339], ["O", 0.2867, 0.4252, 0.7652], ["O", 0.3505, 0.7663, 0.8752], ["Si", 0.4642, 0.9083, 0.8914], ["Si", 0.6876, 0.3696, 0.836], ["O", 0.2978, 0.2276, 0.7363], ["Si", 0.7467, 0.2458, 0.9411], ["O", 0.3512, 0.6839, 0.7201], ["Si", 0.1816, 0.552, 0.9475], ["O", 0.2013, 0.4203, 0.938], ["O", 0.9956, 0.6802, 0.7839], ["O", 0.4802, 0.6304, 0.8549], ["O", 0.2642, 0.821, 0.772], ["O", 0.8016, 0.0341, 0.764], ["O", 0.7019, 0.3515, 0.6339], ["O", 0.8581, 0.6713, 0.6338], ["O", 0.1703, 0.561, 0.6761], ["O", 0.6034, 0.2093, 0.8256], ["Si", 0.5324, 0.7043, 0.8226], ["O", 0.8261, 0.8708, 0.8664], ["Si", 0.4114, 0.9442, 0.7842], ["Si", 0.5211, 0.6582, 0.6467], ["O", 0.7269, 0.3538, 0.9611], ["O", 0.8758, 0.8807, 0.6798]]}, "structure_after_r2scan": {"lattice_angstrom": [[9.567, 5.524, 0.0], [-9.567, 5.524, 0.0], [0.0, 0.0, 47.163]], "sites_fractional": [["Ga", 0.0015, 0.5052, 0.593], ["Ga", 0.1677, 0.8367, 0.597], ["Ga", 0.9946, 0.003, 0.5958], ["Ga", 0.1593, 0.3389, 0.5974], ["Ga", 0.3413, 0.6688, 0.5958], ["Ga", 0.3374, 0.1685, 0.5962], ["Ga", 0.4993, 0.499, 0.5936], ["Ga", 0.6677, 0.8335, 0.5925], ["Ga", 0.4999, 0.0003, 0.5957], ["Ga", 0.6684, 0.3338, 0.5946], ["Ga", 0.835, 0.6689, 0.5951], ["Ga", 0.8281, 0.1685, 0.5927], ["N", 0.1733, 0.6709, 0.5825], ["N", 0.3319, 0.9977, 0.5821], ["N", 0.1657, 0.1715, 0.5843], ["N", 0.3309, 0.4974, 0.5818], ["N", 0.5024, 0.8345, 0.5807], ["N", 0.5046, 0.3379, 0.5808], ["N", 0.6681, 0.6665, 0.581], ["N", 0.8298, 0.002, 0.5802], ["N", 0.6601, 0.1664, 0.5802], ["N", 0.8348, 0.5031, 0.5809], ["N", 0.0014, 0.8386, 0.5821], ["N", 0.9967, 0.3362, 0.5805], ["Ga", 0.1686, 0.6684, 0.5405], ["Ga", 0.3331, 0.9993, 0.5407], ["Ga", 0.1668, 0.1679, 0.5414], ["Ga", 0.3323, 0.4993, 0.5403], ["Ga", 0.5, 0.8339, 0.5397], ["Ga", 0.5009, 0.3339, 0.5399], ["Ga", 0.6671, 0.6662, 0.5396], ["Ga", 0.833, 0.0002, 0.5393], ["Ga", 0.6649, 0.1663, 0.5396], ["Ga", 0.833, 0.5001, 0.5397], ["Ga", 0.0007, 0.8344, 0.5405], ["Ga", 0.0002, 0.3338, 0.5396], ["N", 0.0, 0.5, 0.5263], ["N", 0.1667, 0.8333, 0.5263], ["N", 0.0, 0.0, 0.5263], ["N", 0.1667, 0.3333, 0.5263], ["N", 0.3333, 0.6667, 0.5263], ["N", 0.3333, 0.1667, 0.5263], ["N", 0.5, 0.5, 0.5263], ["N", 0.6667, 0.8333, 0.5263], ["N", 0.5, 0.0, 0.5263], ["N", 0.6667, 0.3333, 0.5263], ["N", 0.8333, 0.6667, 0.5263], ["N", 0.8333, 0.1667, 0.5263], ["Ga", 0.0, 0.5, 0.4848], ["Ga", 0.1667, 0.8333, 0.4848], ["Ga", 0.0, 0.0, 0.4848], ["Ga", 0.1667, 0.3333, 0.4848], ["Ga", 0.3333, 0.6667, 0.4848], ["Ga", 0.3333, 0.1667, 0.4848], ["Ga", 0.5, 0.5, 0.4848], ["Ga", 0.6667, 0.8333, 0.4848], ["Ga", 0.5, 0.0, 0.4848], ["Ga", 0.6667, 0.3333, 0.4848], ["Ga", 0.8333, 0.6667, 0.4848], ["Ga", 0.8333, 0.1667, 0.4848], ["N", 0.1667, 0.6667, 0.4712], ["N", 0.3333, 1.0, 0.4712], ["N", 0.1667, 0.1667, 0.4712], ["N", 0.3333, 0.5, 0.4712], ["N", 0.5, 0.8333, 0.4712], ["N", 0.5, 0.3333, 0.4712], ["N", 0.6667, 0.6667, 0.4712], ["N", 0.8333, 1.0, 0.4712], ["N", 0.6667, 0.1667, 0.4712], ["N", 0.8333, 0.5, 0.4712], ["N", 0.0, 0.8333, 0.4712], ["N", 1.0, 0.3333, 0.4712], ["Ga", 0.1667, 0.6667, 0.4297], ["Ga", 0.3333, 1.0, 0.4297], ["Ga", 0.1667, 0.1667, 0.4297], ["Ga", 0.3333, 0.5, 0.4297], ["Ga", 0.5, 0.8333, 0.4297], ["Ga", 0.5, 0.3333, 0.4297], ["Ga", 0.6667, 0.6667, 0.4297], ["Ga", 0.8333, 1.0, 0.4297], ["Ga", 0.6667, 0.1667, 0.4297], ["Ga", 0.8333, 0.5, 0.4297], ["Ga", 0.0, 0.8333, 0.4297], ["Ga", 1.0, 0.3333, 0.4297], ["N", 0.0, 0.5, 0.4161], ["N", 0.1667, 0.8333, 0.4161], ["N", 0.0, 0.0, 0.4161], ["N", 0.1667, 0.3333, 0.4161], ["N", 0.3333, 0.6667, 0.4161], ["N", 0.3333, 0.1667, 0.4161], ["N", 0.5, 0.5, 0.4161], ["N", 0.6667, 0.8333, 0.4161], ["N", 0.5, 0.0, 0.4161], ["N", 0.6667, 0.3333, 0.4161], ["N", 0.8333, 0.6667, 0.4161], ["N", 0.8333, 0.1667, 0.4161], ["Ga", 0.0, 0.5, 0.3746], ["Ga", 0.1667, 0.8333, 0.3746], ["Ga", 0.0, 0.0, 0.3746], ["Ga", 0.1667, 0.3333, 0.3746], ["Ga", 0.3333, 0.6667, 0.3746], ["Ga", 0.3333, 0.1667, 0.3746], ["Ga", 0.5, 0.5, 0.3746], ["Ga", 0.6667, 0.8333, 0.3746], ["Ga", 0.5, 0.0, 0.3746], ["Ga", 0.6667, 0.3333, 0.3746], ["Ga", 0.8333, 0.6667, 0.3746], ["Ga", 0.8333, 0.1667, 0.3746], ["N", 0.1667, 0.6667, 0.3611], ["N", 0.3333, 1.0, 0.3611], ["N", 0.1667, 0.1667, 0.3611], ["N", 0.3333, 0.5, 0.3611], ["N", 0.5, 0.8333, 0.3611], ["N", 0.5, 0.3333, 0.3611], ["N", 0.6667, 0.6667, 0.3611], ["N", 0.8333, 1.0, 0.3611], ["N", 0.6667, 0.1667, 0.3611], ["N", 0.8333, 0.5, 0.3611], ["N", 0.0, 0.8333, 0.3611], ["N", 1.0, 0.3333, 0.3611], ["H", 0.3333, 1.0, 0.3394], ["H", 0.1667, 0.1667, 0.3394], ["H", 0.3333, 0.5, 0.3394], ["H", 0.5, 0.8333, 0.3394], ["H", 0.6667, 0.6667, 0.3394], ["H", 0.6667, 0.1667, 0.3394], ["H", 0.8333, 0.5, 0.3394], ["H", 0.0, 0.8333, 0.3394], ["H", 1.0, 0.3333, 0.3394], ["Ga", 0.0003, 0.499, 0.9996], ["Ga", 0.1668, 0.8331, 0.0055], ["Ga", 0.0024, 0.0017, 0.0006], ["Ga", 0.1685, 0.3341, 0.0048], ["Ga", 0.3352, 0.669, 0.0032], ["Ga", 0.3409, 0.1639, 0.9955], ["Ga", 0.4937, 0.4925, 0.997], ["Ga", 0.6622, 0.8274, 0.9971], ["Ga", 0.4997, 0.9942, 0.0025], ["Ga", 0.6739, 0.335, 0.9981], ["Ga", 0.8354, 0.669, 0.9985], ["Ga", 0.8281, 0.1623, 0.9976], ["N", 0.1644, 0.6663, 0.0151], ["N", 0.3324, 0.0, 0.0144], ["N", 0.1754, 0.1692, 0.0122], ["N", 0.3343, 0.4989, 0.0146], ["N", 0.5039, 0.8311, 0.0151], ["N", 0.5032, 0.3305, 0.0114], ["N", 0.6629, 0.6604, 0.0114], ["N", 0.8311, 0.9966, 0.0118], ["N", 0.6659, 0.1656, 0.0137], ["N", 0.8371, 0.5039, 0.0129], ["N", 0.0007, 0.8342, 0.0148], ["N", 0.9976, 0.3281, 0.0132], ["Ga", 0.1658, 0.6657, 0.0561], ["Ga", 0.3341, 0.0016, 0.0556], ["Ga", 0.1689, 0.1661, 0.0547], ["Ga", 0.3351, 0.5002, 0.0557], ["Ga", 0.5018, 0.8335, 0.0556], ["Ga", 0.5008, 0.333, 0.0533], ["Ga", 0.6655, 0.6656, 0.0535], ["Ga", 0.8315, 0.9993, 0.0538], ["Ga", 0.6672, 0.1676, 0.0546], ["Ga", 0.8334, 0.5008, 0.0543], ["Ga", 0.9986, 0.8326, 0.0557], ["Ga", 0.9981, 0.3321, 0.055], ["N", 0.0, 0.5, 0.0686], ["N", 0.1667, 0.8333, 0.0686], ["N", 0.0, 0.0, 0.0686], ["N", 0.1667, 0.3333, 0.0686], ["N", 0.3333, 0.6667, 0.0686], ["N", 0.3333, 0.1667, 0.0686], ["N", 0.5, 0.5, 0.0686], ["N", 0.6667, 0.8333, 0.0686], ["N", 0.5, 0.0, 0.0686], ["N", 0.6667, 0.3333, 0.0686], ["N", 0.8333, 0.6667, 0.0686], ["N", 0.8333, 0.1667, 0.0686], ["Ga", 0.0, 0.5, 0.1101], ["Ga", 0.1667, 0.8333, 0.1101], ["Ga", 0.0, 0.0, 0.1101], ["Ga", 0.1667, 0.3333, 0.1101], ["Ga", 0.3333, 0.6667, 0.1101], ["Ga", 0.3333, 0.1667, 0.1101], ["Ga", 0.5, 0.5, 0.1101], ["Ga", 0.6667, 0.8333, 0.1101], ["Ga", 0.5, 0.0, 0.1101], ["Ga", 0.6667, 0.3333, 0.1101], ["Ga", 0.8333, 0.6667, 0.1101], ["Ga", 0.8333, 0.1667, 0.1101], ["N", 0.1667, 0.6667, 0.1237], ["N", 0.3333, 1.0, 0.1237], ["N", 0.1667, 0.1667, 0.1237], ["N", 0.3333, 0.5, 0.1237], ["N", 0.5, 0.8333, 0.1237], ["N", 0.5, 0.3333, 0.1237], ["N", 0.6667, 0.6667, 0.1237], ["N", 0.8333, 1.0, 0.1237], ["N", 0.6667, 0.1667, 0.1237], ["N", 0.8333, 0.5, 0.1237], ["N", 0.0, 0.8333, 0.1237], ["N", 1.0, 0.3333, 0.1237], ["Ga", 0.1667, 0.6667, 0.1652], ["Ga", 0.3333, 1.0, 0.1652], ["Ga", 0.1667, 0.1667, 0.1652], ["Ga", 0.3333, 0.5, 0.1652], ["Ga", 0.5, 0.8333, 0.1652], ["Ga", 0.5, 0.3333, 0.1652], ["Ga", 0.6667, 0.6667, 0.1652], ["Ga", 0.8333, 1.0, 0.1652], ["Ga", 0.6667, 0.1667, 0.1652], ["Ga", 0.8333, 0.5, 0.1652], ["Ga", 0.0, 0.8333, 0.1652], ["Ga", 1.0, 0.3333, 0.1652], ["N", 0.0, 0.5, 0.1788], ["N", 0.1667, 0.8333, 0.1788], ["N", 0.0, 0.0, 0.1788], ["N", 0.1667, 0.3333, 0.1788], ["N", 0.3333, 0.6667, 0.1788], ["N", 0.3333, 0.1667, 0.1788], ["N", 0.5, 0.5, 0.1788], ["N", 0.6667, 0.8333, 0.1788], ["N", 0.5, 0.0, 0.1788], ["N", 0.6667, 0.3333, 0.1788], ["N", 0.8333, 0.6667, 0.1788], ["N", 0.8333, 0.1667, 0.1788], ["Ga", 0.0, 0.5, 0.2203], ["Ga", 0.1667, 0.8333, 0.2203], ["Ga", 0.0, 0.0, 0.2203], ["Ga", 0.1667, 0.3333, 0.2203], ["Ga", 0.3333, 0.6667, 0.2203], ["Ga", 0.3333, 0.1667, 0.2203], ["Ga", 0.5, 0.5, 0.2203], ["Ga", 0.6667, 0.8333, 0.2203], ["Ga", 0.5, 0.0, 0.2203], ["Ga", 0.6667, 0.3333, 0.2203], ["Ga", 0.8333, 0.6667, 0.2203], ["Ga", 0.8333, 0.1667, 0.2203], ["N", 0.1667, 0.6667, 0.2338], ["N", 0.3333, 1.0, 0.2338], ["N", 0.1667, 0.1667, 0.2338], ["N", 0.3333, 0.5, 0.2338], ["N", 0.5, 0.8333, 0.2338], ["N", 0.5, 0.3333, 0.2338], ["N", 0.6667, 0.6667, 0.2338], ["N", 0.8333, 1.0, 0.2338], ["N", 0.6667, 0.1667, 0.2338], ["N", 0.8333, 0.5, 0.2338], ["N", 0.0, 0.8333, 0.2338], ["N", 1.0, 0.3333, 0.2338], ["H", 0.3333, 1.0, 0.2555], ["H", 0.1667, 0.1667, 0.2555], ["H", 0.3333, 0.5, 0.2555], ["H", 0.5, 0.8333, 0.2555], ["H", 0.6667, 0.6667, 0.2555], ["H", 0.6667, 0.1667, 0.2555], ["H", 0.8333, 0.5, 0.2555], ["H", 0.0, 0.8333, 0.2555], ["H", 1.0, 0.3333, 0.2555], ["O", 0.5244, 0.4822, 0.7321], ["O", 0.8169, 0.4735, 0.8158], ["O", 0.5769, 0.4232, 0.8353], ["O", 0.4393, 0.6165, 0.9221], ["Si", 0.448, 0.0557, 0.944], ["O", 0.6583, 0.4559, 0.6852], ["O", 0.5903, 0.1483, 0.9267], ["O", 0.831, 0.7223, 0.8191], ["O", 0.8086, 0.1835, 0.6301], ["O", 0.3924, 0.7171, 0.8203], ["O", 0.6343, 0.8065, 0.9592], ["Si", 0.48, 0.4262, 0.8091], ["Si", 0.3455, 0.6513, 0.8527], ["O", 0.3633, 0.3597, 0.9053], ["Si", 0.5808, 0.9967, 0.6634], ["O", 0.1486, 0.0319, 0.6956], ["Sc", 0.3386, 0.295, 0.8664], ["Si", 0.0605, 0.4486, 0.6546], ["O", 0.9661, 0.9969, 0.8223], ["Si", 0.3637, 0.4528, 0.9317], ["O", 0.1983, 0.5097, 0.8533], ["Si", 0.7661, 0.2671, 0.6518], ["O", 0.3643, 0.1367, 0.8539], ["O", 0.0773, 0.1159, 0.7734], ["Si", 0.9178, 0.6429, 0.8141], ["O", 0.6078, 0.3011, 0.733], ["O", 0.7359, 0.3634, 0.8681], ["O", 0.3985, 0.6722, 0.6328], ["O", 0.8439, 0.3018, 0.9123], ["O", 0.3294, 0.3407, 0.8233], ["O", 0.5324, 0.5876, 0.8012], ["O", 0.5728, 0.8822, 0.9093], ["O", 0.938, 0.0056, 0.6323], ["O", 0.6252, 0.8405, 0.7278], ["O", 0.8687, 0.7191, 0.9612], ["O", 0.0326, 0.4948, 0.9623], ["O", 0.678, 0.7904, 0.6342], ["Si", 0.5841, 0.7595, 0.9275], ["Si", 0.8308, 0.7854, 0.8934], ["O", 0.1916, 0.6546, 0.9216], ["O", 0.0335, 0.6912, 0.8392], ["Si", 0.9487, 0.6791, 0.7166], ["O", 0.4496, 0.0837, 0.767], ["O", 0.1348, 0.5442, 0.7748], ["Sc", 0.1363, 0.1566, 0.8124], ["O", 0.392, 0.9656, 0.8172], ["O", 0.5223, 0.0272, 0.8679], ["O", 0.6227, 0.072, 0.7318], ["O", 0.011, 0.5452, 0.6341], ["Si", 0.1935, 0.798, 0.919], ["Si", 0.0019, 0.6714, 0.873], ["O", 0.431, 0.4355, 0.9609], ["O", 0.8555, 0.6622, 0.8809], ["O", 0.5099, 0.9651, 0.633], ["O", 0.0344, 0.002, 0.9633], ["Si", 0.1222, 0.678, 0.7666], ["Si", 0.1343, 0.3988, 0.775], ["Si", 0.997, 0.6835, 0.6474], ["Si", 0.9895, 0.8596, 0.9468], ["Si", 0.0885, 0.3491, 0.8447], ["Sc", 0.237, 0.7268, 0.6965], ["Si", 0.5189, 0.135, 0.7357], ["O", 0.9928, 0.5308, 0.884], ["O", 0.3897, 0.0716, 0.7128], ["O", 0.4634, 0.9538, 0.9654], ["Sc", 0.5158, 0.3435, 0.6556], ["O", 0.3721, 0.2769, 0.6843], ["O", 0.9579, 0.8821, 0.9144], ["O", 0.7187, 0.9804, 0.6681], ["Si", 0.9874, 0.9562, 0.7053], ["O", 0.4677, 0.8748, 0.6857], ["O", 0.515, 0.5149, 0.6344], ["O", 0.9091, 0.3559, 0.6704], ["O", 0.9363, 0.3065, 0.8574], ["O", 0.1418, 0.8139, 0.6364], ["Si", 0.6444, 0.4495, 0.7185], ["Si", 0.4661, 0.084, 0.8416], ["Si", 0.6485, 0.9629, 0.7504], ["O", 0.1345, 0.2402, 0.8559], ["O", 0.6813, 0.8422, 0.8215], ["Si", 0.8114, 0.9214, 0.6535], ["O", 0.1274, 0.8031, 0.8891], ["Si", 0.5012, 0.7633, 0.7048], ["O", 0.4715, 0.35, 0.7796], ["O", 0.3136, 0.6556, 0.9662], ["O", 0.5345, 0.9054, 0.7761], ["O", 0.5334, 0.6759, 0.6809], ["Si", 0.9644, 0.124, 0.7535], ["O", 0.3612, 0.9337, 0.9155], ["O", 0.0112, 0.2904, 0.7543], ["O", 0.9619, 0.0693, 0.7215], ["O", 0.8029, 0.1603, 0.9596], ["O", 0.8055, 0.5589, 0.7293], ["O", 0.0004, 0.6819, 0.683], ["O", 0.3985, 0.1863, 0.6312], ["O", 0.3711, 0.1316, 0.9578], ["Si", 0.8744, 0.3692, 0.8814], ["O", 0.1314, 0.8392, 0.946], ["Si", 0.8308, 0.8604, 0.8319], ["O", 0.0905, 0.3341, 0.8087], ["Si", 0.3013, 0.1539, 0.7061], ["O", 0.0845, 0.6758, 0.732], ["O", 0.9639, 0.8265, 0.7253], ["Si", 0.3936, 0.3728, 0.752], ["O", 0.6908, 0.7249, 0.9109], ["O", 0.6361, 0.159, 0.6723], ["O", 0.1237, 0.3799, 0.6339], ["O", 0.2864, 0.4224, 0.7652], ["O", 0.3522, 0.7637, 0.875], ["Si", 0.4653, 0.9059, 0.8911], ["Si", 0.6887, 0.3674, 0.8359], ["O", 0.2974, 0.2249, 0.7364], ["Si", 0.7478, 0.2456, 0.9409], ["O", 0.3518, 0.6834, 0.7202], ["Si", 0.182, 0.5519, 0.9474], ["O", 0.2017, 0.42, 0.9381], ["O", 0.9963, 0.6783, 0.7838], ["O", 0.4823, 0.628, 0.8547], ["O", 0.265, 0.8192, 0.7719], ["O", 0.8023, 0.0331, 0.7639], ["O", 0.7012, 0.3499, 0.6341], ["O", 0.8592, 0.6712, 0.634], ["O", 0.1704, 0.5594, 0.6763], ["O", 0.6049, 0.2072, 0.8255], ["Si", 0.5333, 0.7016, 0.8223], ["O", 0.826, 0.8682, 0.866], ["Si", 0.4123, 0.9421, 0.7841], ["Si", 0.5212, 0.6568, 0.6467], ["O", 0.7266, 0.3528, 0.9609], ["O", 0.8758, 0.8792, 0.68]]}, "definitions": "The barrier for holes is the channel's valence edge less the insulator's, and that for electrons is the insulator's conduction edge less the channel's. By our own rule, the glass's valence edge passes over one filled level for every 20 anions, which in oxides usually puts it 0.2 to 0.7 eV under the highest, and with nitrogen can put it further. Its conduction edge passes over up to as many empty levels that are spread over fewer than ten atoms.", "run_times": ["r²SCAN and HSE06 on the channel's crystal (4 atoms): 11 s on 16 vCPUs (Intel Xeon).", "melt, quench and vibrations of the glass with PET-MAD, 6 runs (115 atoms): 929 to 3,135 s each on 4 vCPUs (AMD EPYC, Intel Xeon).", "r²SCAN relaxation of the glass in the DFT code, 6 runs (115 atoms): 183 to 496 s each on 16 vCPUs (AMD EPYC, Intel Xeon).", "levels of the glass in the DFT code, once with HSE06 and twice with dielectric-dependent PBE0, 6 runs (115 atoms): 244 to 432 s each on 16 vCPUs (AMD EPYC, Intel Xeon).", "melt and quench of the insulator on the channel with PET-MAD, 10 runs (298 atoms): 1,289 to 6,623 s each on 16 vCPUs (AMD EPYC).", "r²SCAN relaxation of the stack in the DFT code, 10 runs (388 atoms): 256 to 1,274 s each on 16 vCPUs (AMD EPYC, Intel Xeon)."]}